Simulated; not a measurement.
{"formula": "Ba2ZrVS6", "space_group": "Fm-3m", "property": "band gap", "method": {"name": "HSE06, without phonons or spin–orbit coupling", "program": "dft", "known_error": "In our tests HSE06 left no gap in two magnets that are measured to have one of about 1 eV or more."}, "notes": ["The calculation keeps the crystal's symmetry, so it could miss a gap that needs orbitals or charges to order, or atoms to pair.", "The remaining notes are on the crystal's structure and ground state.", "Without a U, r²SCAN can turn an insulating sulfide or selenide with moments into a metal, as r²SCAN did GaV₄S₈ in our tests, though most such metals had no gap in HSE06 either.", "r²SCAN can give a metal moments that are too large, or that the real one lacks, and can choose the wrong order."], "caution": "The crystal's structure or ground state is in some doubt; see the notes after the results.", "structure": {"cell": {"a": 9.768}, "sites": [["Ba", "8c", 0.25, 0.25, 0.25], ["Zr", "4a", 0, 0, 0], ["V", "4b", 0.5, 0.5, 0.5], ["S", "24e", 0.2573, 0, 0]], "relaxed_in": "r²SCAN", "starting_structure": "a calculated one from the Alexandria database"}, "values": {"band_gap_eV": 0.0}, "ground_state": {"method": "r²SCAN", "program": "dft", "energy_above_hull_meV_per_atom": 93, "band_gap_eV": 0.0, "magnetic_order": "ferromagnetic"}, "notes_on_the_results": {"notes": ["The bands touch, cross or nearly do, so any gap is under 0.05 eV.", "The band edges aren't followed once the gap has closed, so how far the bands overlap or have crossed is unknown.", "It isn't counted as a half-metal in HSE06: the minority spin has a gap of 0.65 eV, but the Fermi level lies at or beyond its lower edge.", "The remaining notes are on the crystal's structure and ground state.", "A distortion to a lower symmetry shifts atoms by up to 0.01 Å, which is averaged out in the structure that is given."]}, "run_times": {"this_property": ["HSE06 single point with band energies, 2 runs (10 atoms, 4×4×4 k-mesh, bands at 7 k-points, spin-polarised): 34 to 49 s each on 16 vCPUs (AMD EPYC).", "PBEsol+U single point, 6 runs (10 atoms, 16 k-points, spin-polarised): 7 to 11 s each on 4 vCPUs (AMD EPYC), summing to 51 s.", "PBEsol+U search for the lowest filling of the orbitals (10 atoms, 16 k-points, spin-polarised, light settings): 36 s on 4 vCPUs (AMD EPYC).", "Together these used 28 vCPU-minutes."]}}